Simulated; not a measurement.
{"formula": "Ti3FeAs2", "space_group": "P-4m2", "property": "orbital make-up of the electronic states", "method": {"name": "r²SCAN, with Löwdin's projections of the states", "program": "our DFT code", "known_error": "In our tests on 61 crystals, our DFT code and VASP agreed within 0.05 eV on a centre and 1 point on a share nine times in ten, but another choice of orbitals often changes a share by 10 to 60% of itself, and typically moves a centre by 0.1 eV, or by 0.3 for an early metal's d and 0.7 for a metal's p."}, "notes": ["Our DFT code projects the states on free atoms' orbitals, made orthogonal by Löwdin's method, and our own script averages over energy, so counts and shares are approximate.", "A shell's centre is the mean energy of the middle 80% of its filled states, over all its element's atoms, and its marks are the means around their 10% and 90% points. Its count includes its share of the bonds, so a formally empty shell has one too.", "Energies are from the Fermi level, and states are counted down to −12 eV, or −17 for Ti 3d, As 4s and As 4p. A shell may have gaps between its marks, so its centre is a mean and needn't be a level. Weight in a distant band can pull a mark far out, and the centre too.", "Densities of states are of both spins, and are converged to about 5%, except beside narrow peaks and in dips. Those at the Fermi level are averaged over about 0.1 eV, so beside a steep edge they take in its tail.", "The rest of the states lies in shells that aren't named, such as most elements' outer s, or in no orbital, as between the atoms. Most metals' empty p shells aren't projected on, so their neighbours' counts and shares take in part of that weight.", "The remaining notes are on the crystal's structure and ground state.", "r²SCAN puts the magnetic metals Cr, Fe and Co too low in energy beside many of their compounds, so one that has been made can seem unstable, most of all where that element is among its competing phases.", "r²SCAN can give a metal moments that are too large, or that the real one lacks, and can choose the wrong order."], "caution": "The crystal's structure or ground state is in some doubt; see the notes after the results.", "values": {"filled_shells": {"Ti 3d": {"electrons_per_atom": 3.1, "centre_eV": -2.09, "lower_mark_eV": -5.7, "upper_mark_eV": -0.3}, "Fe 3d": {"electrons_per_atom": 6.8, "centre_eV": -2.56, "lower_mark_eV": -4.5, "upper_mark_eV": -1.0}, "As 4s": {"electrons_per_atom": 1.5, "centre_eV": -12.41, "lower_mark_eV": -13.1, "upper_mark_eV": -10.3}, "As 4p": {"electrons_per_atom": 3.9, "centre_eV": -4.58, "lower_mark_eV": -6.3, "upper_mark_eV": -2.5}}, "states_at_the_fermi_level_per_eV_per_atom": 0.7, "mean_states_per_eV_per_atom_in_ranges_from_the_fermi_level": {"−1.5 to 0 eV": 0.73, "−0.3 to 0 eV": 0.66, "0 to 0.3 eV": 0.69, "0 to 1.5 eV": 0.92}, "shares_at_the_fermi_level_percent": {"Ti 3d": 79, "Fe 3d": 10, "As 4p": 4, "the rest": 6}, "states_at_the_fermi_level_per_eV_per_atom_of_its_element": {"Ti 3d": 1.11, "Fe 3d": 0.43, "As 4s": 0.01, "As 4p": 0.091}}, "structure": {"cell": {"a": 3.638, "c": 6.848}, "sites": [["Ti", "1a", 0, 0, 0], ["Ti", "2g", 0, 0.5, 0.3536], ["Fe", "1b", 0.5, 0.5, 0], ["As", "2g", 0, 0.5, 0.7315]], "relaxed_in": "r²SCAN", "starting_structure": "a calculated one, made by putting other elements into a structure from the Materials Project or the Crystallography Open Database and relaxing it with the learned potential PET-OMat"}, "ground_state": {"method": "r²SCAN", "program": "our DFT code", "energy_above_hull_meV_per_atom": 45, "magnetic_order": "antiferromagnetic"}, "notes_on_the_results": {"notes": ["Within 1.5 eV of the Fermi level the density of states, per eV and atom and averaged over about 0.1 eV, is highest (1.44) at the upper end of that range. Within 1.5 eV of the Fermi level it is lowest (0.46) at −0.60 eV.", "The remaining notes are on the crystal's structure and ground state.", "In its magnetic order, a distortion strains the crystal by up to 1.4%, which is averaged out in the structure that is given."]}, "run_times": {"this_property": ["Our DFT code, r²SCAN single point with density of states (12 atoms, 250 k-points, 1,620-point k-mesh for the density of states, spin-polarised): 2.1 min on 16 vCPUs (AMD EPYC)."]}}